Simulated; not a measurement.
{"formula": "TaAgAl", "space_group": "P2_1/m", "property": "orbital make-up of the electronic states", "method": {"name": "r²SCAN, with Löwdin's projections of the states", "program": "our DFT code", "known_error": "In our tests on 61 crystals, our DFT code and VASP agreed within 0.05 eV on a centre and 1 point on a share nine times in ten, but another choice of orbitals often changes a share by 10 to 60% of itself, and typically moves a centre by 0.1 eV, or by 0.3 for an early metal's d and 0.7 for a metal's p."}, "notes": ["Our DFT code projects the states on free atoms' orbitals, made orthogonal by Löwdin's method, and our own script averages over energy, so counts and shares are approximate.", "A shell's centre is the mean energy of the middle 80% of its filled states, over all its element's atoms, and its marks are the means around their 10% and 90% points. Its count includes its share of the bonds, so a formally empty shell has one too.", "Energies are from the Fermi level, and states are counted down to −12 eV, or −17 for Ta 5d and Al 3p. A shell may have gaps between its marks, so its centre is a mean and needn't be a level. Weight in a distant band can pull a mark far out, and the centre too.", "Densities of states are of both spins, and are converged to about 5%, except beside narrow peaks and in dips. Those at the Fermi level are averaged over about 0.1 eV, so beside a steep edge they take in its tail.", "The rest of the states lies in shells that aren't named, such as most elements' outer s, or in no orbital, as between the atoms. Most metals' empty p shells aren't projected on, so their neighbours' counts and shares take in part of that weight.", "These states are calculated without spin–orbit coupling, which would split Ta 5d."], "values": {"filled_shells": {"Ta 5d": {"electrons_per_atom": 4.1, "centre_eV": -1.85, "lower_mark_eV": -4.9, "upper_mark_eV": -0.4}, "Ag 4d": {"electrons_per_atom": 9.8, "centre_eV": -5.26, "lower_mark_eV": -6.5, "upper_mark_eV": -3.8}, "Al 3p": {"electrons_per_atom": 2.4, "centre_eV": -3.2, "lower_mark_eV": -6.7, "upper_mark_eV": -0.6}}, "states_at_the_fermi_level_per_eV_per_atom": 0.46, "mean_states_per_eV_per_atom_in_ranges_from_the_fermi_level": {"−1.5 to 0 eV": 0.7, "−0.3 to 0 eV": 0.59, "0 to 0.3 eV": 0.34, "0 to 1.5 eV": 0.26}, "shares_at_the_fermi_level_percent": {"Ta 5d": 55, "Al 3p": 25, "Ag 4d": 5, "the rest": 15}, "states_at_the_fermi_level_per_eV_per_atom_of_its_element": {"Ta 5d": 0.76, "Ag 4d": 0.073, "Al 3p": 0.34}}, "structure": {"cell": {"a": 2.9, "b": 4.536, "c": 7.679, "beta": 96.4}, "sites": [["Ta", "2e", 0.1441, 0.25, 0.0995], ["Ag", "2e", 0.7353, 0.25, 0.4389], ["Al", "2e", 0.3643, 0.25, 0.7665]], "relaxed_in": "r²SCAN", "starting_structure": "a calculated one from the Alexandria database"}, "ground_state": {"method": "r²SCAN", "program": "our DFT code", "energy_above_hull_meV_per_atom": 84, "magnetic_order": "none"}, "notes_on_the_results": {"notes": ["Within 1.5 eV of the Fermi level the density of states, per eV and atom and averaged over about 0.1 eV, is highest (0.96) at −0.80 eV. It stays above half of that from −2.28 to −0.03 eV, which reaches beyond those 1.5 eV. Within 1.5 eV of the Fermi level it is lowest (0.18) at +0.80 eV."]}, "run_times": {"this_property": ["Our DFT code, r²SCAN single point with density of states (6 atoms, 480 k-points, 3,105-point k-mesh for the density of states): 16 s on 16 vCPUs (AMD EPYC)."]}}